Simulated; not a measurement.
{"formula": "La6InGa", "space_group": "P4/mmm", "property": "a calculation that gave no result", "of": {"calculation": "magnetocrystalline anisotropy", "settings": {"functional": "r2SCAN", "self-consistent": false}}, "method": {"name": "magnetocrystalline anisotropy, for the crystal as relaxed in r²SCAN", "program": "dft"}, "caution": "The crystal's structure or ground state is in some doubt; see the notes after the results.", "structure": {"cell": {"a": 5.012, "c": 10.008}, "sites": [["La", "1a", 0, 0, 0], ["La", "1b", 0, 0, 0.5], ["La", "4i", 0, 0.5, 0.2574], ["In", "1c", 0.5, 0.5, 0], ["Ga", "1d", 0.5, 0.5, 0.5]], "relaxed_in": "r²SCAN", "starting_structure": "a calculated one from the Alexandria database"}, "ground_state": {"method": "r²SCAN", "program": "dft", "energy_above_hull_meV_per_atom": 41, "magnetic_order": "ferromagnetic", "kind_of_order_is_decided_in_this_method": false}, "notes_on_the_results": {"notes": ["The anisotropy is not settled, since the spins' response to spin–orbit coupling could not be solved.", "The remaining notes are on the crystal's structure and ground state.", "The magnetic order is undecided, since the lowest states are too close to rank with confidence. DFT often gives a metal weak moments that the real one lacks, so this one's may not be real."]}, "run_times": {"this_calculation": ["r²SCAN single point with force-theorem magnetic anisotropy, stopped by an error (8 atoms, 144 k-points, spin-polarised): 33 s on 16 vCPUs (AMD EPYC)."]}}